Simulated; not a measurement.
{"formula": "Ti5In4", "space_group": "I4/mmm", "property": "magnetic ground state among collinear orders", "method": {"name": "r²SCAN", "program": "dft", "known_error": "On metals with no moment on V to Ni or in an f shell in our tests, it told rightly whether a magnet has a net moment or is an antiferromagnet in 4 of 7, gave moments to 7 of 18 that have no magnetic order, and made weak magnets' moments several times too large. Its competing phases and elements may have used any of our builds. Put on one zero, their energies agreed within 0.13 meV per atom in nine of ten, but about one magnetic run in fifty ended in another state."}, "notes": ["The moments are spins alone, and a site's is that within a sphere whose radius is about 0.4 of its atom's shortest bond.", "A label such as Ti1 counts that element's sites, in the structure's order."], "caution": "Some of these results are doubtful; see the notes after them.", "values": {"magnetic_order": "antiferromagnetic", "kind_of_order_is_decided_in_this_method": true, "net_moment_μB_per_formula_unit": 0.0, "site_moments_μB": {"Ti1": [0.65, -0.65], "Ti2": [0.6, -0.6, 0.11, -0.11]}, "list_of_orders": [{"order": "spins opposed in none of the Ti1–Ti1 pairs at 3.28 Å and all at 7.40 Å (0.4 μB on only 1/5 of the Ti)", "energy_meV_per_magnetic_atom": -3.3}, {"order": "the ground state's order (spins opposed in all of the Ti2–Ti2 pairs at 3.23 Å, all of the Ti1–Ti1 pairs at 3.28 Å and half at 7.40 Å)", "energy_meV_per_magnetic_atom": -2.2}, {"order": "spins opposed in none of the Ti1–Ti1 pairs at 3.28 Å and half at 7.40 Å (0.4 μB on only 1/5 of the Ti)", "energy_meV_per_magnetic_atom": -1.7}, {"order": "parallel spins (0.4 μB on only 1/5 of the Ti)", "energy_meV_per_magnetic_atom": 0}]}, "structure": {"cell": {"a": 10.171, "c": 3.318}, "sites": [["Ti", "2a", 0, 0, 0], ["Ti", "8i", 0.3422, 0, 0], ["In", "8h", 0.333, 0.333, 0]], "relaxed_in": "r²SCAN", "starting_structure": "a calculated one from the Alexandria database"}, "ground_state": {"method": "r²SCAN", "program": "dft", "energy_above_hull_meV_per_atom": 76}, "notes_on_the_results": {"notes": ["By their coarse meshes of k-points, the list's energies can be several meV off.", "Spins are opposed in all of the Ti2–Ti2 pairs at 3.21 Å and in all of the Ti1–Ti1 pairs at 3.32 Å. The spins form (101) layers 1.1 Å apart, three up and three down. DFT often gives a metal weak moments that the real one lacks, so this one's may not be real.", "This is the lowest state found from seven collinear starts. The list's distances and energies, per magnetic atom, are from rougher runs with fewer k-points, on the structure relaxed from parallel spins. With the two compared states relaxed and with the full k-points, this state lies 4.6 meV per magnetic atom below parallel spins. The order that is lowest in the list ends 1.2 meV per magnetic atom above this one. The list leaves out further states, from +4.4 up. The atoms that count as magnetic here are 3/5 of the Ti.", "In its magnetic order, a distortion strains the crystal by up to 0.7% and shifts atoms by up to 0.04 Å, which is averaged out in the structure that is given."]}}